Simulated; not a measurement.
{"formula": "BP", "space_group": "F-43m", "property": "sound speeds, the Debye temperature, and rough estimates of the thermal conductivity", "method": {"name": "Christoffel's equation for sound, starting from the crystal as relaxed in MS2", "program": "VASP 6.6.1", "run_in": "MS2", "by_quantity": ["Debye temperature, longitudinal speed of sound, transverse speed of sound: MS2, from the elastic constants"], "in_general": "The elastic constants, from strained cells in the ground state's own method, give the speeds and the Debye temperature. Cahill's model gives the conductivity of a glass, and Slack's formula a rough one for the crystal, with no scattering calculated and the anharmonicity guessed from Poisson's ratio. In our test on 51 measured crystals, with r²SCAN's elastic constants, Slack's was typically off by a factor of 2.6, either way. The ground state's own program gives the stresses. Our own scripts fit the elastic constants to them, and apply the published formulas."}, "values": {"longitudinal_sound_speed_of_a_polycrystal_in_km/s": 11.74, "shear_sound_speed_of_a_polycrystal_in_km/s": 7.7, "Debye_mean_of_the_sound_speeds_in_km/s": 8.41, "highest_sound_speed_in_any_direction_in_km/s": 12.22, "lowest_sound_speed_in_any_direction_in_km/s": 6.95, "acoustic_impedance_of_a_polycrystal_in_MRayl": 35.2, "Debye_temperature_from_the_elastic_constants_in_K": 1107, "least_lattice_thermal_conductivity_at_300_K_by_Cahill's_model_in_W/(m_K)": 1.66, "lattice_thermal_conductivity_at_300_K_by_Slack's_formula_in_W/(m_K)": 428.4}, "structure": {"cell": {"a": 4.523}, "sites": [["B", "4a", 0, 0, 0], ["P", "4c", 0.25, 0.25, 0.25]], "relaxed_in": "MS2", "starting_structure": "a measured one from the Crystallography Open Database"}, "notes_on_the_results": {"notes": ["Sound, from the elastic constants by VASP's MS2: in a polycrystal 11.74 km/s lengthwise and 7.70 in shear, from a bulk modulus of 177 GPa, a shear modulus of 178 GPa and a density of 3.00 g/cm³. Its acoustic impedance is 35.2 MRayl.", "The three waves' speeds in km/s are 11.10, 8.24 and 8.24 along a. Over all directions they range from 6.95 to 12.22.", "Debye temperature: 1107 K, from a mean speed of 8.41 km/s, which is over the single crystal's directions and weights the slowest waves most.", "Cahill's model gives 1.66 W/(m K) at 300 K for the conductivity that its lattice would have as a glass, which is roughly the least that it could have.", "Slack's formula gives 430 W/(m K) at 300 K, for 2 atoms in the primitive cell and a Grüneisen parameter of 1.03, which is only guessed from Poisson's ratio, 0.12. No scattering of phonons was calculated."]}, "run_times": {"this_calculation": ["The learned potential PET-OMat, finite-difference Hessian to precondition DFT's relaxation, 2 runs (2 atoms): 9 s each on 4 vCPUs (AMD EPYC).", "VASP, MS2 relaxation in a fixed cell for the elastic constants, 2 runs (2 atoms, 9×9×9 k-mesh, 3 steps): 27 to 28 s each on 4 vCPUs (AMD EPYC).", "Together these used 4.9 vCPU-minutes."]}}